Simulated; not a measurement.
{"series": "Permittivity and gap: a (111) superlattice of rock-salt SrO and BaO, stress-free", "what_changes": "the number of planes of each", "about": "These values are gathered from the members' own records, and the series may have further members that aren't given here. A pair of members is compared in the methods that have both. The methods disagree on it if two put it in opposite orders, each by more than any stated margin, and it's otherwise too close to tell if one is within that margin. Signs are counted likewise. A percentage is null where the mean size is within the margin. Agreement between methods doesn't show that they're right.", "quantities": [{"quantity": "1000 over the mean static permittivity", "methods_and_checks": [{"for": ["SrO alone"], "about": "DFT in VASP at 0 K, in small ordered cells, from structures that the learned potential PET-MAD proposed. Each functional has its own relaxations. Of the checks against measurements that bear on such cells, r²SCAN+rVV10 passed 2 and missed none, as the members' records say."}, {"for": ["3 and 1", "2 and 1", "1 and 1", "2 and 2"], "about": "DFT in VASP at 0 K, in small ordered cells, from structures that the learned potential PET-MAD proposed. Each functional has its own relaxations. Of the checks against measurements that bear on such cells, r²SCAN+rVV10 passed 2 and missed none, as the members' records say. None was of a superlattice."}], "members": [{"member": "SrO alone", "r²SCAN+rVV10": 58.7, "PBEsol": 50.9, "LDA": 54.1}, {"member": "3 and 1", "r²SCAN+rVV10": 45.0, "PBEsol": 37.0, "LDA": 39.2}, {"member": "2 and 1", "r²SCAN+rVV10": 41.6, "PBEsol": 33.7, "LDA": 35.7}, {"member": "1 and 1", "r²SCAN+rVV10": 35.7, "PBEsol": 27.7, "LDA": 29.6}, {"member": "2 and 2", "r²SCAN+rVV10": 34.3, "PBEsol": 25.6, "LDA": 27.2}], "agreement": {"margin": 0.6, "all methods": {"on_each_member's_sign": {"agree": 5, "disagree": 0}, "on_each_pair's_order": {"agree": 10, "disagree": 0}}, "PBEsol against r²SCAN+rVV10": {"on_each_member's_sign": {"agree": 5, "disagree": 0}, "on_each_pair's_order": {"agree": 10, "disagree": 0}, "mean_difference": -8.08, "mean_absolute_difference_as_percent_of_the_mean_size": 18.8, "mean_absolute_difference_in_changes_between_members_as_percent_of_their_mean_size": 3.3}, "LDA against r²SCAN+rVV10": {"on_each_member's_sign": {"agree": 5, "disagree": 0}, "on_each_pair's_order": {"agree": 10, "disagree": 0}, "mean_difference": -5.9, "mean_absolute_difference_as_percent_of_the_mean_size": 13.7, "mean_absolute_difference_in_changes_between_members_as_percent_of_their_mean_size": 9.1}}}, {"quantity": "the gap, in eV", "methods_and_checks": [{"for": ["SrO alone"], "about": "DFT in VASP at 0 K, in small ordered cells, from structures that the learned potential PET-MAD proposed. Each functional has its own relaxations, but for the hybrids and any G₀W₀, which are on the r²SCAN+rVV10 structures. Of the checks against measurements that bear on such cells, HSE06 passed 1 and missed none, as the members' records say."}, {"for": ["3 and 1", "2 and 1", "1 and 1", "2 and 2"], "about": "DFT in VASP at 0 K, in small ordered cells, from structures that the learned potential PET-MAD proposed. Each functional has its own relaxations, but for the hybrids and any G₀W₀, which are on the r²SCAN+rVV10 structures. Of the checks against measurements that bear on such cells, HSE06 passed 1 and missed none, as the members' records say. None was of a superlattice."}], "members": [{"member": "SrO alone", "r²SCAN+rVV10": 3.75, "PBEsol": 3.19, "LDA": 3.11, "HSE06": 4.81, "dielectric-dependent hybrid": 5.62, "G₀W₀": 5.32}, {"member": "3 and 1", "r²SCAN+rVV10": 3.17, "PBEsol": 2.72, "LDA": 2.6, "HSE06": 4.22, "dielectric-dependent hybrid": 4.94}, {"member": "2 and 1", "r²SCAN+rVV10": 3.11, "PBEsol": 2.65, "LDA": 2.53, "HSE06": 4.16, "dielectric-dependent hybrid": 4.86, "G₀W₀": 4.64}, {"member": "1 and 1", "r²SCAN+rVV10": 2.96, "PBEsol": 2.5, "LDA": 2.36, "HSE06": 4.0, "dielectric-dependent hybrid": 4.67}, {"member": "2 and 2", "r²SCAN+rVV10": 2.78, "PBEsol": 2.32, "LDA": 2.17, "HSE06": 3.83, "dielectric-dependent hybrid": 4.5}], "agreement": {"margin": 0.02, "all methods": {"on_each_member's_sign": {"agree": 5, "disagree": 0}, "on_each_pair's_order": {"agree": 10, "disagree": 0}}, "PBEsol against r²SCAN+rVV10": {"on_each_member's_sign": {"agree": 5, "disagree": 0}, "on_each_pair's_order": {"agree": 10, "disagree": 0}, "mean_difference": -0.478, "mean_absolute_difference_as_percent_of_the_mean_size": 15.2, "mean_absolute_difference_in_changes_between_members_as_percent_of_their_mean_size": 10.2}, "LDA against r²SCAN+rVV10": {"on_each_member's_sign": {"agree": 5, "disagree": 0}, "on_each_pair's_order": {"agree": 10, "disagree": 0}, "mean_difference": -0.6, "mean_absolute_difference_as_percent_of_the_mean_size": 19.0, "mean_absolute_difference_in_changes_between_members_as_percent_of_their_mean_size": 7.9}, "HSE06 against r²SCAN+rVV10": {"on_each_member's_sign": {"agree": 5, "disagree": 0}, "on_each_pair's_order": {"agree": 10, "disagree": 0}, "mean_difference": 1.05, "mean_absolute_difference_as_percent_of_the_mean_size": 33.3, "mean_absolute_difference_in_changes_between_members_as_percent_of_their_mean_size": 1.9}, "dielectric-dependent hybrid against r²SCAN+rVV10": {"on_each_member's_sign": {"agree": 5, "disagree": 0}, "on_each_pair's_order": {"agree": 10, "disagree": 0}, "mean_difference": 1.76, "mean_absolute_difference_as_percent_of_the_mean_size": 55.9, "mean_absolute_difference_in_changes_between_members_as_percent_of_their_mean_size": 17.2}, "G₀W₀ against r²SCAN+rVV10": {"on_each_member's_sign": {"agree": 2, "disagree": 0}, "on_each_pair's_order": {"agree": 1, "disagree": 0}, "mean_difference": 1.55, "mean_absolute_difference_as_percent_of_the_mean_size": 45.2, "mean_absolute_difference_in_changes_between_members_as_percent_of_their_mean_size": 6.3}}}, {"quantity": "1000 over the static permittivity normal to the layers", "methods_and_checks": ["DFT in VASP at 0 K, in small ordered cells, from structures that the learned potential PET-MAD proposed. Each functional has its own relaxations. Of the checks against measurements that bear on such cells, r²SCAN+rVV10 passed 2 and missed none, as the members' records say. None was of a superlattice."], "members": [{"member": "3 and 1", "r²SCAN+rVV10": 46.9, "PBEsol": 39.0, "LDA": 41.6}, {"member": "2 and 1", "r²SCAN+rVV10": 43.4, "PBEsol": 35.5, "LDA": 37.9}, {"member": "1 and 1", "r²SCAN+rVV10": 36.8, "PBEsol": 28.8, "LDA": 30.8}, {"member": "2 and 2", "r²SCAN+rVV10": 36.4, "PBEsol": 28.1, "LDA": 30.2}], "agreement": {"margin": 0.5, "all methods": {"on_each_member's_sign": {"agree": 4, "disagree": 0}, "on_each_pair's_order": {"agree": 5, "disagree": 0, "too_close_to_tell": 1}}, "PBEsol against r²SCAN+rVV10": {"on_each_member's_sign": {"agree": 4, "disagree": 0}, "on_each_pair's_order": {"agree": 5, "disagree": 0, "too_close_to_tell": 1}, "mean_difference": -8.02, "mean_absolute_difference_as_percent_of_the_mean_size": 19.6, "mean_absolute_difference_in_changes_between_members_as_percent_of_their_mean_size": 3.4}, "LDA against r²SCAN+rVV10": {"on_each_member's_sign": {"agree": 4, "disagree": 0}, "on_each_pair's_order": {"agree": 5, "disagree": 0, "too_close_to_tell": 1}, "mean_difference": -5.75, "mean_absolute_difference_as_percent_of_the_mean_size": 14.1, "mean_absolute_difference_in_changes_between_members_as_percent_of_their_mean_size": 8.4}}}, {"quantity": "the permittivity between fields of ±1 MV/cm normal to the layers", "methods_and_checks": ["DFT in VASP at 0 K, in small ordered cells, from structures that the learned potential PET-MAD proposed. Each functional has its own relaxations. For such cells it has no check against measurements."], "members": [{"member": "3 and 1", "r²SCAN+rVV10": 21.1, "PBEsol": 25.8, "LDA": 24.2}, {"member": "2 and 1", "r²SCAN+rVV10": 23.2, "PBEsol": 28.6, "LDA": 26.5}, {"member": "1 and 1", "r²SCAN+rVV10": 27.0, "PBEsol": 34.8, "LDA": 32.7}, {"member": "2 and 2", "r²SCAN+rVV10": 27.5, "PBEsol": 35.7, "LDA": 33.1}], "agreement": {"margin": 0.8, "all methods": {"on_each_member's_sign": {"agree": 4, "disagree": 0}, "on_each_pair's_order": {"agree": 5, "disagree": 0, "too_close_to_tell": 1}}, "PBEsol against r²SCAN+rVV10": {"on_each_member's_sign": {"agree": 4, "disagree": 0}, "on_each_pair's_order": {"agree": 5, "disagree": 0, "too_close_to_tell": 1}, "mean_difference": 6.53, "mean_absolute_difference_as_percent_of_the_mean_size": 26.4, "mean_absolute_difference_in_changes_between_members_as_percent_of_their_mean_size": 56.1}, "LDA against r²SCAN+rVV10": {"on_each_member's_sign": {"agree": 4, "disagree": 0}, "on_each_pair's_order": {"agree": 5, "disagree": 0, "too_close_to_tell": 1}, "mean_difference": 4.43, "mean_absolute_difference_as_percent_of_the_mean_size": 17.9, "mean_absolute_difference_in_changes_between_members_as_percent_of_their_mean_size": 43.9}}}]}